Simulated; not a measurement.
{"subject": "Segregation of S in place of Co to the Σ11 (113)[1-10] symmetric tilt boundary of CoSi2 (fluorite)", "series": ["Guests in place of Co at the Σ11 (113)[1-10] symmetric tilt boundary of CoSi2 (fluorite), in which the guest changes", "S in place of Co at the grain boundaries of CoSi2 (fluorite), in which the boundary changes"], "method": "Plane-wave PAW r²SCAN, at a cutoff of 510 eV, with no spin–orbit coupling, zero-point energy or entropy. The periodic cell has 180 sites and one guest for every 0.94 nm² of the boundary, 8.4 Å from its images. Its size is fixed, and its second boundary, whose atoms are held, is 12.1 Å away. The learned potential PET-MAD proposed forms at the boundary from 65 starts. r²SCAN relaxed 7 of those forms, mostly the likeliest to be lowest. The perfect crystal, in a cell of 96 sites, was searched likewise. Throughout, the perfect crystal included, the guest replaces one Co atom. It may prefer another sort of site, which isn't compared here. A guest beside a vacancy wasn't tried, and a large one may lie lower there. Relaxations ran to 0.015 eV/Å, looser than the program's default, on 4 k-points with a Gaussian smearing of 0.25 eV. Each energy is a single point on 25 k-points, at a smearing of 0.15 eV, with a search for lower electronic states, extrapolated to no smearing. In those the program solves a few k-points and interpolates to the rest, which isn't its default, and the search's trials take a coarser mesh. The other cells' meshes are about as dense. The other methods are such single points on r²SCAN's lowest structures, scaled to their own volume of CoSi2: PBEsol (390 eV, lengths × 0.9993) and RPBE (390 eV, lengths × 1.0144). Neighbours are an element's atoms up to 1.25 times as far as its nearest. A segregation energy is a form's energy less that of the guest's lowest form in the perfect crystal, so a negative one means that the boundary binds it. The perfect crystal's lowest form was also relaxed in r²SCAN in a cell of 324 sites. That changes its lowest energy by -0.10 eV in r²SCAN, and the segregation energies count from there. PBEsol and RPBE take r²SCAN's change. Whether the guest would dissolve or precipitate isn't tested.", "known_errors": "In our tests on 6 cases in conducting compounds, twice the area moved the lowest segregation energy by 0.03 eV on average (3% of the mean size, and at most 0.05 eV), and the change in the work of separation by 0.02 eV on average (2% of the mean size, and at most 0.03 eV). Harder searches on other potentials found a form over 0.05 eV lower, in the bulk or at the boundary, in 1 of 20 random cases, and on the faces in 1 of 20. The wider cells were of NiAl, RuAl and TiN, the searches were in those, ZrN and TaN, and neither had a silicide or an antisite. ", "lab_check": "Too few measurements could be compared to pass or fail our segregation energies in conducting compounds. Against the only one, a loosely measured free energy in NiAl, r²SCAN bound the guest too strongly, by 438% of the measured size.", "clean_boundary": {"method": "r²SCAN", "crystal": "fluorite", "sigma": 11, "disorientation_deg": 50.48, "energy_J_m2": 1.024, "excess_volume_A": 0.06, "work_of_separation_J_m2": 3.26, "roomiest_hole_radius_A": 2.29, "roomiest_hole_radius_in_the_bulk_A": 2.3, "repeat_in_coincidence_cells": 2, "found_by": "A search of 2,272 trials on interatomic potentials, ranked by the learned PET-MAD, varied the grains' slide, the boundary's number of atoms and its repeat, at the crystal's composition. r²SCAN relaxed the lowest candidates, and this is the lowest of those that ended soundly, or the simplest that ties with it."}, "in_the_perfect_crystal": [{"form": "in place of Co", "r²SCAN": {"site_without_the_guest": {"neighbours": "8 Si at a mean 2.30 Å", "Voronoi_volume_A3": 10.6}, "guest_to_neighbours_A": {"Si": [2.51, 2.51, 2.51, 2.51, 2.51, 2.51, 2.51, 2.51]}, "guest_Voronoi_volume_A3": 13.7, "largest_move_of_the_host_A": 0.21, "guest_Bader_charge_e": -1.42}}], "at_the_boundary": [{"form": "off its site, on the plane, with one Co site left empty 1.6 Å away", "such_places_per_nm2": 2.13, "r²SCAN": {"site_without_the_guest": {"neighbours": "7 Si at a mean 2.35 Å and 5 Co at a mean 2.65 Å", "Voronoi_volume_A3": 10.9}, "guest_off_that_site_A": 1.61, "guest_to_neighbours_A": {"Si": [2.18, 2.2], "Co": [2.22, 2.24]}, "guest_Voronoi_volume_A3": 14.1, "largest_move_of_the_host_A": 0.35, "guest_Bader_charge_e": -1.35, "segregation_energy_eV": -0.77}}, {"form": "off its site, on the plane, with one Co site left empty 1.9 Å away", "such_places_per_nm2": 2.13, "r²SCAN": {"site_without_the_guest": {"neighbours": "9 Si at a mean 2.47 Å and 1 Co at a mean 2.73 Å", "Voronoi_volume_A3": 12.2}, "guest_off_that_site_A": 1.9, "guest_to_neighbours_A": {"Si": [2.17, 2.19], "Co": [2.27]}, "guest_Voronoi_volume_A3": 16.9, "largest_move_of_the_host_A": 0.42, "guest_Bader_charge_e": -1.33, "segregation_energy_eV": -0.37}}, {"form": "off its site, on the plane, with one Co site (the roomiest) left empty 2.0 Å away", "such_places_per_nm2": 2.13, "r²SCAN": {"site_without_the_guest": {"neighbours": "9 Si at a mean 2.48 Å and 1 Co at a mean 2.73 Å", "Voronoi_volume_A3": 12.2}, "guest_off_that_site_A": 1.96, "guest_to_neighbours_A": {"Si": [2.17, 2.18], "Co": [2.25]}, "guest_Voronoi_volume_A3": 17.0, "largest_move_of_the_host_A": 0.47, "guest_Bader_charge_e": -1.33, "segregation_energy_eV": -0.29}}, {"form": "in place of Co, 3.6 Å from the plane", "such_places_per_nm2": 2.13, "r²SCAN": {"site_without_the_guest": {"neighbours": "8 Si at a mean 2.33 Å and 1 Co at a mean 2.54 Å", "Voronoi_volume_A3": 10.6}, "guest_to_neighbours_A": {"Co": [2.16], "Si": [2.39, 2.41, 2.41, 2.49, 2.69, 2.83, 2.86, 2.86]}, "guest_Voronoi_volume_A3": 13.9, "largest_move_of_the_host_A": 0.57, "guest_Bader_charge_e": -1.27, "segregation_energy_eV": 0.66}}, {"form": "in place of Co, 3.5 Å from the plane", "such_places_per_nm2": 2.13, "r²SCAN": {"site_without_the_guest": {"neighbours": "8 Si at a mean 2.31 Å", "Voronoi_volume_A3": 10.8}, "guest_off_that_site_A": 0.32, "guest_to_neighbours_A": {"Si": [2.31, 2.45, 2.45, 2.46, 2.48, 2.59, 2.76, 2.82]}, "guest_Voronoi_volume_A3": 14.1, "largest_move_of_the_host_A": 0.35, "guest_Bader_charge_e": -1.44, "segregation_energy_eV": 1.07}}, {"form": "in place of Co, 3.5 Å from the plane", "such_places_per_nm2": 2.13, "r²SCAN": {"site_without_the_guest": {"neighbours": "8 Si at a mean 2.31 Å", "Voronoi_volume_A3": 10.7}, "guest_to_neighbours_A": {"Si": [2.35, 2.4, 2.4, 2.47, 2.52, 2.63, 2.74, 2.76]}, "guest_Voronoi_volume_A3": 14.0, "largest_move_of_the_host_A": 0.34, "guest_Bader_charge_e": -1.46, "segregation_energy_eV": 1.09}}], "lowest_form": {"segregation_energy_eV": {"r²SCAN": -0.77, "PBEsol": -0.64, "RPBE": -0.72}, "agreement": "The methods agree on the sign. In r²SCAN, PBEsol and RPBE the boundary binds the guest. They span 0.13 eV, or 17% of the largest."}, "cohesion": {"method": "The cell is parted at the weakest cut that was found for the clean boundary (others may be as weak) by 13 Å of vacuum, with a dipole correction, and relaxed. The change in the work of separation is the guest's energy on the faces less that in its lowest form at the boundary (Rice and Wang's measure), so a positive one strengthens it and a negative one embrittles it. This is ideal brittle parting, with no plasticity, and it matters only as far as the guest gathers there. r²SCAN relaxed 5 of the potential's forms on the faces.", "lab_check": "Too few measurements could be compared to pass or fail our changes to cohesion in conducting compounds. r²SCAN had the right sign for 0 of 2 guests that mechanical tests find to strengthen NiAl's boundaries, or for 2 of 2 with the guest left where the cut finds it. No other compound was checked.", "doubts": ["Some of these results are doubtful; see the notes after them."], "with_the_guest_in_its_lowest_form_on_or_just_under_either_face": {"form": "in the outermost plane of a face that ends in Co and Si, with one Co site left empty on the other face", "r²SCAN": {"site_without_the_guest": {"neighbours": "6 Si at a mean 2.34 Å and 4 Co at a mean 2.59 Å"}, "guest_to_neighbours_A": {"Si": [2.3, 2.32, 2.53, 2.71]}, "largest_move_of_the_host_A": 0.24, "guest_Bader_charge_e": -1.19, "change_in_work_function_eV": -0.02, "segregation_energy_eV": -2.89}, "change_in_work_of_separation_eV_per_guest": {"r²SCAN": -2.12, "PBEsol": -1.99, "RPBE": -2.03}, "at_this_coverage": {"r²SCAN": {"J_m2": -0.36, "percent_of_the_clean_work": -11.1}}, "agreement": "The methods agree on the sign. In r²SCAN, PBEsol and RPBE it lowers the work of separation of the boundary. They span 0.13 eV, or 6% of the largest."}, "with_the_guest_left_where_that_cut_finds_it": "the same form", "notes_on_the_results": {"doubts": ["In r²SCAN, on the faces, the cell without the guest is magnetic, which may be an artefact.", "So its faces are metastable, and the value of a guest that disturbs them is unsure by up to about 0.6 eV."]}}, "structure": {"about": "The lowest form at the boundary, relaxed in r²SCAN, in Å, from the guest outwards. The boundary is normal to z.", "cell": [[9.397, 6.233, 0.0], [-5.638, 6.233, 0.0], [0.0, 0.0, 24.167]], "atoms": "S 0.00 0.00 0.00; Si -0.03 1.21 1.81; Si -0.05 1.29 -1.78; Co 2.15 0.58 0.02; Co -2.13 0.68 -0.03; Si -2.08 -1.76 0.02; Si 2.08 -1.80 0.03; Si 1.92 -0.44 -2.42; Si -1.97 -0.42 -2.41; Si 1.93 -0.52 2.44; Si -1.96 -0.50 2.44; Si 1.91 2.70 1.18; Si -0.02 -3.33 -1.12; Si 1.90 2.76 -1.09; Si -1.93 2.78 1.15; Co -0.02 0.15 -3.57; Si -0.03 -3.40 1.13; Co -0.02 0.05 3.60; Si -1.91 2.88 -1.11; Co -1.91 -2.68 -2.07; Co 1.86 -2.71 -2.08; Co -1.89 -2.74 2.09; Si -0.02 -2.12 -3.32; Co 1.85 -2.79 2.09; Co 0.00 3.41 2.07; Si -0.02 -2.22 3.34; Co 0.02 3.51 -2.02; Si 3.79 1.16 -1.52; Si 3.82 1.08 1.54; Si -3.84 1.11 1.50; Si -3.83 1.19 -1.51; Si 0.12 4.51 0.08; Si -0.01 2.33 4.16; Si -0.01 2.43 -4.15; Si -3.80 -3.34 -1.11; Co 3.77 0.17 -3.58; Co 3.79 0.05 3.57; Si 1.87 0.72 -4.82; Si -3.76 -3.43 1.14; Co -3.82 0.08 3.56; Si -1.92 0.63 4.81; Co -3.80 0.18 -3.58; Si 1.89 0.61 4.83; Si -1.90 0.73 -4.81; Si 3.75 -2.12 -3.32; Si -3.79 -2.11 -3.32; Si 3.76 -2.22 3.34; Co 3.75 3.43 2.09; Si -3.79 -2.20 3.34; Si -1.90 -4.94 -1.54; Co 3.71 3.53 -2.05; Si 1.88 4.02 3.34; Si 1.87 4.08 -3.38; Si -1.89 -5.08 1.54; Co 1.85 5.23 -1.28; Si -0.02 -0.96 -5.63; Si -0.01 -1.07 5.64; Co 5.72 0.67 -0.01; Co -5.75 0.65 0.00; Si -1.90 -3.82 -4.10; Si -1.89 -3.91 4.09; Si 3.75 2.31 4.11; Si -5.79 -1.74 0.07; Si -3.78 2.32 4.11; Si 3.74 2.41 -4.10; Si 5.56 -0.41 -2.38; Si -5.59 -0.40 -2.37; Si -3.78 2.42 -4.11; Si 5.64 -0.51 2.34; Si -5.66 -0.51 2.33; Co -0.03 -3.25 -5.31; Co -0.02 -3.37 5.31; Co 1.87 2.87 5.32; Co -1.90 2.88 5.31; Co -1.90 2.99 -5.30; Co 1.87 2.97 -5.33; Si 3.74 -0.95 -5.63; Si -3.78 -0.95 -5.63; Si 3.75 -1.06 5.63; Si -3.79 -1.05 5.62; Co 1.86 -0.38 -6.81; Co -1.90 -0.37 -6.80; Co -1.90 -0.49 6.80; Co 1.87 -0.50 6.84; Co -3.78 -3.24 -5.30; Si 1.86 -2.68 -6.50; Si -1.90 -2.67 -6.50; Co -1.90 -6.07 -3.54; Si -1.89 -2.79 6.49; Si 1.86 -2.80 6.50; Co -3.76 -3.35 5.31; Si -0.01 3.45 6.50; Co -1.89 -6.17 3.53; Si -0.02 3.56 -6.50; Si 5.65 0.63 4.81; Si 5.64 0.74 -4.81; Si -5.67 0.62 4.83; Si -5.68 0.73 -4.81; Si 1.86 1.76 7.30; Si -1.89 1.76 7.30; Si -1.90 1.88 -7.31; Si 1.87 1.87 -7.33; Si 1.87 5.18 5.61; Si 1.86 5.28 -5.62; Si -0.02 0.19 -8.00; Si -0.02 0.07 8.01; Si 3.75 3.44 6.50; Si 3.75 3.55 -6.51; Si -0.01 -4.35 -7.31; Si -0.02 -4.48 7.30; Co 5.63 -0.37 -6.80; Si 3.75 0.20 -7.99; Co 5.63 -0.48 6.79; Si -3.78 0.20 -7.99; Si 3.75 0.07 8.01; Co -5.66 -0.38 -6.81; Si -3.77 0.07 8.02; Co -0.01 2.31 8.56; Co -5.66 -0.50 6.83; Co -0.02 2.45 -8.56; Si -1.90 -1.61 8.73; Si -1.91 -1.51 -8.76; Si 1.87 -1.52 -8.78; Si 1.87 -1.65 8.80; Si 5.63 1.76 7.30; Si 5.61 1.88 -7.31; Co -1.90 -3.79 -8.56; Co -1.89 -3.92 8.56; Co 3.75 2.30 8.56; Co -3.77 2.30 8.56; Co 3.75 2.44 -8.59; Co -3.77 2.44 -8.59; Si -0.02 4.63 8.73; Si -0.03 4.72 -8.76; Co -0.03 -0.95 -9.99; Co -0.05 -1.09 10.05; Si -1.90 -6.04 -8.00; Si -0.01 -3.23 -9.75; Si -1.90 -6.17 8.02; Si 0.06 -3.37 9.73; Si 1.94 2.86 9.73; Si -1.98 2.89 9.75; Si 1.87 3.00 -9.76; Si -1.90 3.03 -9.76; Si -5.65 -1.51 -8.78; Si -5.65 -1.65 8.80; Si 0.01 1.19 10.54; Si -0.01 1.39 -10.55; Co 3.75 -0.89 -10.01; Co -3.77 -0.89 -10.01; Co -3.75 -1.03 10.06; Co 3.77 -1.03 10.06; Si -3.77 -3.20 -9.76; Si -3.85 -3.35 9.75; Si -1.88 -0.21 -10.90; Si 1.85 -0.28 -10.94; Si -1.90 -0.30 11.00; Si 1.86 -0.47 11.00; Co -1.90 -2.77 10.81; Co -0.02 3.47 10.81; Si 3.73 1.33 10.66; Si 3.73 1.45 -10.66; Si -3.79 1.33 10.66; Si -3.79 1.45 -10.66; Co 1.83 5.15 10.05; Co 1.85 5.28 -9.99; Si -1.89 -4.84 -10.55; Si -1.87 -5.04 10.54; Si -0.14 -2.00 -12.00; Si 5.63 -0.21 -10.90; Si -5.67 -0.28 -10.94; Co 1.79 1.83 12.06; Co -1.84 1.89 -12.06; Si 5.62 -0.30 11.00; Si -5.66 -0.47 11.00; Si -3.65 -1.97 -12.00; Si 3.87 -1.97 -12.00; Co -0.09 -4.40 12.06; Si 1.74 4.23 -12.00; Co 5.68 1.89 -12.06"}, "run_times": ["relaxations with the learned potential PET-MAD, which propose the guest's sites, 3 runs (96 to 180 atoms): 80 to 511 s each on 16 vCPUs (AMD EPYC).", "r²SCAN relaxation, 14 runs (96 to 180 atoms): 70 to 543 s each on 8 vCPUs (AMD EPYC, Intel Xeon).", "r²SCAN single point, with a search for lower electronic states, in the DFT code, 4 runs (96 atoms): 340 to 477 s each on 8 vCPUs (AMD EPYC).", "PBEsol stresses of the perfect crystal, for its lattice, in the DFT code (3 atoms): 6 s on 16 vCPUs (AMD EPYC).", "PBEsol single point, with a search for lower electronic states, in the DFT code, 2 runs (96 atoms): 176 to 187 s each on 8 vCPUs (AMD EPYC).", "RPBE stresses of the perfect crystal, for its lattice, in the DFT code (3 atoms): 6 s on 16 vCPUs (AMD EPYC).", "RPBE single point, with a search for lower electronic states, in the DFT code, 2 runs (96 atoms): 163 to 268 s each on 8 vCPUs (AMD EPYC).", "r²SCAN single point, with a search for lower electronic states, in the DFT code, 10 runs (180 atoms): 57 to 111 s each on one H200.", "PBEsol single point, with a search for lower electronic states, in the DFT code, 3 runs (180 atoms): 21 to 32 s each on one H200.", "RPBE single point, with a search for lower electronic states, in the DFT code, 2 runs (180 atoms): 22 to 23 s each on one H200.", "r²SCAN relaxation, 4 runs (180 to 324 atoms): 15 to 32 s each on one H100.", "r²SCAN relaxation, 9 runs (180 atoms): 16 to 80 s each on one H200.", "PBEsol single point, with a search for lower electronic states, in the DFT code (180 atoms): 38 s on one H100.", "RPBE single point, with a search for lower electronic states, in the DFT code, 2 runs (180 atoms): 39 to 41 s each on one H100.", "r²SCAN single point, with a search for lower electronic states, in the DFT code, 2 runs (324 atoms): 81 to 87 s each on one H100."]}